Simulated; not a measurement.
{"material": "amorphous Si₅₀Sr₂₇Al₂₃ oxide", "nominal_atomic_percent": {"Al": 8.8, "O": 61.76, "Si": 19.12, "Sr": 10.33}, "how_its_cells_were_made": "The learned potential PET-MAD-S 1.6 cooled 6 melts of about 99 atoms (starting temperature 3800 to 4300 K) at 83 to 95 K/ps, with its pressure corrected to DFT's, to 45% of their starting temperature, and then to 300 K in a few ps. VASP, in r²SCAN+rVV10 without spin, then relaxed each glass's atoms and volume at 0 K. Springs kept the hot anions from pairing. So fast a quench leaves more disorder than a real glass has, and the composition may really crystallise or unmix.", "cell": "Number 4 of 6. One cell's values scatter about the glass's.", "atoms_in_the_cell": {"Al": 8, "O": 60, "Si": 19, "Sr": 10}, "structure": {"method": "A learned potential's quench, last relaxed in r²SCAN+rVV10 by our DFT code.", "cubic_cell_side_angstrom": 11.073, "positions_angstrom": {"Al": [[1.38, 9.82, 3.31], [0.1, 3.04, 3.44], [7.07, 3.35, 6.93], [8.27, 8.02, 1.8], [10.4, 3.79, 6.79], [0.29, 8.08, 5.74], [9.11, 1.7, 7.76], [0.59, 2.27, 9.37]], "O": [[1.11, 6.46, 9.35], [6.87, 4.61, 5.5], [3.2, 2.35, 2.24], [7.94, 4.15, 2.59], [6.89, 7.84, 2.84], [3.94, 1.88, 4.62], [0.57, 3.96, 9.99], [8.78, 3.03, 6.58], [2.7, 10.99, 3.24], [0.69, 4.73, 3.07], [10.94, 6.56, 5.01], [9.2, 4.06, 0.22], [3.58, 10.8, 9.26], [4.42, 8.52, 2.27], [4.67, 9.04, 7.55], [2.31, 2.03, 10.03], [6.69, 4.78, 0.3], [0.89, 8.9, 10.11], [1.32, 1.97, 4.17], [4.06, 4.81, 10.72], [1.52, 8.95, 4.84], [9.88, 9.04, 5.56], [6.02, 10.42, 2.91], [7.44, 6.91, 6.63], [10.39, 5.12, 7.94], [10.83, 2.34, 7.75], [5.92, 0.15, 8.15], [8.26, 10.59, 4.29], [5.39, 8.65, 4.84], [7.24, 8.72, 9.22], [2.18, 10.78, 0.22], [2.41, 5.7, 4.89], [9.29, 0.03, 7.55], [5.37, 1.96, 10.07], [6.99, 1.76, 3.39], [10.87, 10.61, 3.68], [8.14, 9.18, 0.54], [1.23, 8.95, 1.79], [5.49, 9.55, 0.12], [7.54, 2.13, 8.48], [6.69, 4.75, 7.99], [9.54, 2.52, 3.86], [1.01, 8.25, 7.37], [5.46, 6.97, 0.29], [4.73, 5.16, 2.17], [1.89, 4.35, 7.8], [7.32, 0.12, 10.28], [4.8, 5.84, 6.53], [0.95, 0.35, 8.88], [3.15, 8.27, 0.04], [0.13, 4.04, 5.3], [3.77, 0.43, 6.76], [0.05, 2.71, 1.62], [8.59, 6.38, 1.29], [8.64, 1.88, 1.42], [9.96, 8.01, 8.88], [9.41, 8.46, 3.04], [5.46, 2.58, 6.63], [6.06, 0.37, 5.37], [10.23, 1.73, 10.35]], "Si": [[4.62, 8.26, 0.68], [9.88, 2.6, 0.59], [4.45, 10.52, 7.94], [6.5, 1.17, 9.31], [8.08, 4.86, 1.1], [2.26, 0.43, 9.82], [2.72, 1.51, 3.51], [0.47, 7.86, 8.87], [1.84, 9.16, 0.35], [0.78, 4.98, 8.74], [0.9, 5.34, 4.58], [8.31, 2.56, 2.86], [5.16, 5.36, 0.66], [6.37, 5.71, 6.65], [9.62, 9.69, 4.07], [6.86, 0.24, 3.96], [5.66, 8.79, 3.3], [7.0, 9.57, 10.52], [4.81, 1.31, 5.86]], "Sr": [[8.26, 6.41, 9.12], [4.13, 3.85, 8.6], [9.82, 10.3, 9.81], [4.43, 4.45, 4.38], [4.61, 0.83, 1.01], [7.25, 9.35, 6.84], [8.5, 6.21, 4.38], [0.48, 0.16, 6.34], [3.46, 7.74, 5.99], [2.1, 4.15, 0.97]]}}, "density": {"method": "The volume that VASP's r²SCAN+rVV10 gave after the learned potential's quench.", "known_error": "It was 4% from the measured density (root mean square) in 45 oxide glasses and dense films.", "g_per_cm3": 3.16}, "thermal_conductivity": {"method": "Calculated by the harmonic theory of Allen and Feldman, in r²SCAN+rVV10 without spin, by our plane-wave PAW DFT code. That relaxed the cell's atoms again at its volume, to 0.003 eV/Å, and found its force constants by perturbation theory, at 500 eV and Γ. They were interpolated to 4×4×4 wavevectors, with the long-ranged forces of the Born charges. A mode's diffusivity sums its couplings to the others by the heat flux, and we gave that sum's delta function a Gaussian's standard deviation of 1.4 meV, which is four spacings of the lower half of the modes. The modes have Bose–Einstein statistics, and the structure is frozen at every temperature. Anharmonicity, the long free paths of sound waves, any electrons' heat and a film's interfaces are left out.", "known_error": "It usually reads low, and it failed its check on films. For about 55 bulk oxide glasses at room temperature, it gave a median 0.8 of the measured value, and 0.65 to 1.1 for eight in ten. About a quarter of those were measured as diffusivities, which we multiplied by our own heat capacities. For 19 oxide and nitride films the median was 0.8 too, but that range was 0.5 to 1.6, and it predicted the changes between one laboratory's films no better than assuming none. In–Zn and In–Ga–Zn oxides read 0.45 to 0.75, and no oxide of Hf or Zr could be checked. Other temperatures are nearly unchecked, and the cold values can be much lower still, as Si₃N₄'s was at 100 K.", "at_300_k_w_per_m_k": 0.762, "along_x_y_and_z_at_300_k_w_per_m_k": [0.782, 0.802, 0.703], "by_temperature_w_per_m_k": {"100 K": 0.408, "150 K": 0.546, "200 K": 0.642, "250 K": 0.711, "300 K": 0.762, "400 K": 0.832, "500 K": 0.875, "600 K": 0.903}}, "dielectric_response": {"method": "Perturbation theory in r²SCAN+rVV10 by our DFT code, on a shifted 2×2×2 mesh, with the ions' part from the harmonic modes at Γ. One soft mode can dominate that part in a cell.", "known_error": "These weren't themselves checked against measurements. In 356 oxide cells both constants were a median 2% above those of a method in VASP, whose static constant erred by about 25% against measured oxides. That one was 1.6 to 1.8 times too high for five of nine films with much La or Zr, and only 0.4 to 0.6 of the four highest measured constants, those of Nb₂O₅, SrTa₂O₆, LaLuO₃ and a bismuth borate.", "electronic_dielectric_constant": 2.55, "static_dielectric_constant": 8.6, "mean_born_charges_e": {"Al": 2.63, "O": -1.72, "Si": 3.04, "Sr": 2.45}}, "run_times": ["r²SCAN+rVV10 relaxation, perturbation theory with a field and Allen–Feldman sums in our DFT code (97 atoms): 480 s on 16 vCPUs (Intel Xeon)."]}